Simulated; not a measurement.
{"material": "amorphous SiO₂/largely crystalline HfO₂ with an oxide layer of 50% Mo and 50% Yb", "family": "dipole layers between amorphous silica and largely crystalline hafnia", "design": {"dopant": "Yb", "codopant": "Mo", "share": 50}, "added_cations_1e14_per_cm2": {"Mo": 3.63, "Yb": 3.63}, "method": "Learned potentials made this structure. NEP89 quenched the two films, and PET-MAD relaxed them, and then, with every mass set to 25 u, melted the middle of the stack at 5000 K, held it at 3200 K for 4.5 ps, cooled it to 1400 K in 9 ps and then to 100 K, and relaxed it. r²SCAN in VASP at 420 eV (PAW, Γ point, dipole correction) then relaxed it for up to 12 steps, towards 0.12 eV/Å. Atoms tagged 0 stayed where the potentials put them, and those tagged 2 moved as one body. A threshold shift is the vacuum step of a blank, which is the same stack with a layer of HfO₂, less this stack's. The learned potential is poor for open 4f shells, so it melted Lu in place of Yb, and only the DFT relaxation tells the two apart. There Yb is trivalent, with its 4f electrons held in the core, so their levels are left out of the gap. Our DFT code has no PAW file of Eu, Gd or Yb with 4f in the core, so VASP calculated these cells. The undoped ones are our DFT code's.", "check_against_measurements": "This method missed its check: for six elements, differences between mean shifts were 0.32 V off, where 0.25 was allowed and predicting no change gives 0.44. That supports a large change's direction, and not its size. The other quantities are unchecked. No measured shift was compared for Mo. No measured shift was compared for Yb.", "limits": "There is no silicon channel, gate metal or fixed charge, and the layer was put at the interface by hand. The potentials have no explicit long-range electrostatics. PET-MAD's energies favour large dipoles more than r²SCAN's do, so it probably exaggerates differences between layers. The slab's free faces can set its gap. The melt's height is fixed by an assumed volume for each oxide, which the added thickness mostly repeats.", "note": "This is one small glass. Its step scatters from glass to glass by 0.6 to 1.2 V, depending on the layer, so only the mean of many is a prediction. A state's shares are of its weight inside VASP's PAW spheres, and another division would give other shares.", "zero_of_the_shifts": "The blank only adds HfO₂ to HfO₂, which should shift nothing, yet its vacuum step lies 0.26 ± 0.05 V from that of the stack with no layer, for an unknown cause. So the zero of these shifts is unsure by about that much, and those from the blank were mostly more negative than the measured ones. This layer's mean shift is negative from the blank and positive from the stack with no layer, so the calculation doesn't show which way it moves a threshold.", "threshold_shift_of_all_cells_V": {"mean": -0.118, "standard_error": 0.078, "cells": 128, "mean_from_the_stack_with_no_layer": 0.147}, "r2SCAN": {"vacuum_step_hafnia_less_silica_eV": -0.901, "slab_gap_eV": 2.371, "highest_filled_state_shares": {"O": 0.92, "Si": 0.0, "Hf": 0.08, "Mo": 0.0, "Yb": 0.0}, "lowest_empty_state_shares": {"O": 0.26, "Si": 0.0, "Hf": 0.02, "Mo": 0.72, "Yb": 0.01}, "threshold_shift_V": -0.776, "largest_force_left_eV_per_angstrom": 0.274, "dopants": {"Mo": {"effective_coordination_number": 4.17, "oxygen_bond_angstrom": 1.801, "share_of_its_oxygens_on_Si": 0.18, "share_of_its_oxygens_on_Hf": 0.47}, "Yb": {"effective_coordination_number": 4.79, "oxygen_bond_angstrom": 2.171, "share_of_its_oxygens_on_Si": 0.47, "share_of_its_oxygens_on_Hf": 0.47}}, "Si_O_Si_bridges": 41, "oxygens_on_one_Si": 14, "O_O_bonds": 0}, "structure_from_the_learned_potentials": {"cell_angstrom": [10.5, 10.5, 30.0], "elements": "O O O O Si O O Si Si Si O O Si O O O O Si Si O O O O O Si Si O Si O O O O O Si Si Si O Si Si Si Si O O O O O O Si O O O O O O O O O O Si Si Si O O Si O O Si O O O Si O O O Hf O O Hf O O O Hf O O Hf O Hf Hf O O O O Hf Hf Hf O O O Hf Hf O O O O O O O Hf Hf Hf Hf O O Hf Hf O O O O Hf O O Hf Hf O Hf O Hf O O O Hf O O O O O O Hf O O O O O O Mo O O O O Mo O O O O O O Yb Mo O Yb Yb O O O O Yb O Mo O", "tags": "01001011111001110110111010011010100000000111001001101010000100000110111021211212122221222112111221122222221111111222111112112112121212122222121111111111111111111111111111", "positions_angstrom": [[6.782, 2.084, 7.47], [6.898, 7.667, 16.018], [2.41, 1.189, 8.267], [6.141, 0.869, 5.23], [0.299, 6.447, 11.728], [6.708, 7.78, 6.499], [6.36, 4.317, 11.218], [10.483, 0.969, 11.508], [9.299, 6.228, 9.081], [5.377, 7.581, 15.412], [10.12, 5.053, 12.232], [4.824, 8.987, 5.351], [7.979, 6.825, 6.917], [5.024, 2.14, 11.969], [5.108, 6.029, 9.751], [10.092, 6.855, 10.32], [10.348, 5.186, 8.152], [2.438, 0.406, 9.704], [6.624, 5.759, 10.488], [9.706, 1.882, 7.873], [1.409, 1.082, 10.751], [9.316, 4.151, 16.324], [7.988, 5.438, 9.649], [5.014, 4.557, 7.667], [5.233, 0.76, 11.101], [10.426, 5.354, 6.537], [1.465, 5.712, 6.085], [9.863, 3.708, 13.1], [2.097, 9.354, 9.331], [2.702, 5.34, 8.363], [9.343, 6.917, 16.897], [10.083, 3.88, 5.98], [10.068, 2.355, 12.217], [9.359, 0.531, 8.707], [7.016, 2.098, 5.857], [4.957, 0.007, 5.959], [5.346, 5.989, 5.409], [6.513, 0.741, 8.327], [1.21, 9.049, 7.991], [5.143, 7.518, 6.018], [9.977, 2.309, 6.326], [4.596, 8.918, 15.783], [10.492, 10.224, 12.584], [8.478, 3.709, 13.897], [9.336, 6.486, 6.041], [7.905, 10.429, 8.346], [3.827, 0.32, 10.466], [2.366, 6.455, 7.236], [0.948, 1.643, 5.991], [5.813, 10.034, 11.94], [6.155, 1.158, 9.831], [7.331, 5.355, 7.106], [2.071, 9.458, 17.371], [8.602, 1.874, 5.517], [4.005, 3.712, 10.084], [1.222, 7.476, 7.781], [6.362, 3.542, 5.457], [3.753, 7.246, 6.882], [2.174, 0.802, 6.671], [7.759, 6.844, 17.131], [5.979, 4.816, 6.387], [10.334, 9.829, 8.266], [5.356, 10.391, 7.556], [4.13, 4.898, 8.984], [1.809, 9.721, 6.643], [10.425, 7.644, 12.819], [4.905, 3.668, 11.464], [3.577, 0.885, 5.851], [9.403, 0.722, 10.317], [1.237, 6.355, 16.451], [0.738, 8.966, 13.359], [8.545, 7.534, 8.237], [7.607, 5.565, 22.943], [5.586, 3.454, 16.923], [2.355, 6.684, 23.24], [4.055, 1.546, 18.57], [7.26, 7.145, 18.65], [9.357, 1.432, 23.241], [3.762, 9.811, 19.732], [7.605, 8.091, 22.751], [2.329, 1.355, 16.608], [4.105, 4.1, 24.34], [4.097, 2.844, 22.757], [5.855, 8.057, 24.703], [2.355, 1.435, 23.241], [6.787, 4.215, 19.773], [5.857, 6.683, 23.235], [4.104, 9.349, 24.338], [2.358, 5.25, 24.77], [9.442, 1.958, 20.978], [5.879, 6.826, 21.151], [0.602, 8.09, 22.754], [0.37, 8.192, 20.655], [0.384, 8.366, 16.992], [3.718, 2.916, 17.136], [5.858, 5.248, 24.763], [0.603, 2.841, 22.759], [6.201, 10.282, 17.506], [5.597, 0.41, 19.417], [5.856, 1.433, 23.24], [9.356, 2.805, 24.711], [2.353, 8.057, 24.709], [5.855, 10.497, 24.766], [2.356, 10.499, 24.767], [4.105, 0.318, 22.947], [7.605, 2.841, 22.755], [0.875, 7.41, 18.873], [7.36, 3.762, 15.598], [7.472, 2.681, 20.641], [0.922, 2.826, 20.658], [7.593, 7.796, 20.57], [7.342, 1.737, 15.835], [4.677, 1.008, 15.369], [0.605, 9.346, 24.338], [7.606, 9.345, 24.336], [9.356, 10.496, 24.768], [2.326, 7.237, 21.024], [8.999, 9.301, 20.398], [5.874, 1.571, 21.06], [9.522, 0.394, 19.249], [0.305, 4.858, 18.687], [7.606, 0.316, 22.949], [2.271, 5.875, 19.341], [4.306, 8.08, 20.631], [9.355, 8.054, 24.706], [2.27, 0.413, 18.807], [3.442, 4.474, 18.297], [7.607, 4.099, 24.336], [0.631, 3.652, 14.187], [9.354, 5.248, 24.765], [2.266, 1.534, 21.015], [0.606, 4.097, 24.342], [1.917, 4.516, 20.668], [5.854, 2.808, 24.708], [0.616, 1.761, 18.88], [0.606, 0.314, 22.948], [0.608, 5.563, 22.949], [2.354, 2.808, 24.713], [9.358, 6.682, 23.236], [4.097, 8.093, 22.753], [9.353, 6.849, 21.092], [4.105, 5.567, 22.948], [4.714, 6.164, 15.953], [0.865, 9.973, 19.95], [4.105, 6.786, 19.134], [0.276, 4.931, 16.94], [1.971, 1.13, 14.07], [2.361, 8.917, 13.12], [6.112, 9.227, 20.363], [1.482, 3.605, 16.651], [4.217, 4.995, 14.437], [0.691, 9.037, 15.015], [9.666, 9.762, 17.647], [7.033, 9.829, 14.58], [5.988, 4.551, 14.344], [7.621, 1.239, 19.18], [2.982, 6.23, 14.077], [6.933, 8.577, 12.766], [6.248, 0.328, 15.805], [1.872, 6.414, 11.488], [5.588, 5.219, 18.401], [2.843, 10.001, 15.369], [5.389, 7.47, 13.76], [3.412, 3.588, 15.088], [7.231, 5.327, 16.925], [4.147, 4.685, 12.525], [3.48, 7.302, 12.321], [6.835, 7.04, 11.415], [1.13, 2.161, 15.209], [10.18, 1.398, 15.55]]}, "structure_after_r2SCAN": {"cell_angstrom": [10.5, 10.5, 30.0], "elements": "O O O O Si O O Si Si Si O O Si O O O O Si Si O O O O O Si Si O Si O O O O O Si Si Si O Si Si Si Si O O O O O O Si O O O O O O O O O O Si Si Si O O Si O O Si O O O Si O O O Hf O O Hf O O O Hf O O Hf O Hf Hf O O O O Hf Hf Hf O O O Hf Hf O O O O O O O Hf Hf Hf Hf O O Hf Hf O O O O Hf O O Hf Hf O Hf O Hf O O O Hf O O O O O O Hf O O O O O O Mo O O O O Mo O O O O O O Yb Mo O Yb Yb O O O O Yb O Mo O", "tags": "01001011111001110110111010011010100000000111001001101010000100000110111021211212122221222112111221122222221111111222111112112112121212122222121111111111111111111111111111", "positions_angstrom": [[6.782, 2.084, 7.47], [7.12, 7.85, 15.84], [2.41, 1.189, 8.267], [6.141, 0.869, 5.23], [0.545, 6.535, 11.596], [6.708, 7.78, 6.499], [6.376, 4.314, 11.184], [10.506, 1.028, 11.489], [9.336, 6.244, 9.08], [5.58, 7.732, 15.275], [10.438, 5.109, 12.092], [4.824, 8.987, 5.351], [7.979, 6.825, 6.917], [5.068, 2.117, 11.962], [5.124, 6.027, 9.723], [10.194, 6.914, 10.252], [10.348, 5.186, 8.152], [2.432, 0.418, 9.696], [6.642, 5.752, 10.456], [9.706, 1.882, 7.873], [1.414, 1.133, 10.711], [9.384, 4.144, 16.293], [8.042, 5.446, 9.67], [5.014, 4.557, 7.667], [5.23, 0.753, 11.073], [10.426, 5.354, 6.537], [1.465, 5.712, 6.085], [10.03, 3.833, 13.003], [2.094, 9.362, 9.334], [2.702, 5.34, 8.363], [9.556, 6.925, 16.632], [10.083, 3.88, 5.98], [10.13, 2.428, 12.181], [9.359, 0.531, 8.707], [7.016, 2.098, 5.857], [4.957, 0.007, 5.959], [5.346, 5.989, 5.409], [6.513, 0.741, 8.327], [1.21, 9.049, 7.991], [5.143, 7.518, 6.018], [9.977, 2.309, 6.326], [4.81, 9.098, 15.598], [10.551, 10.284, 12.559], [8.622, 3.952, 13.746], [9.336, 6.486, 6.041], [7.905, 10.429, 8.346], [3.825, 0.344, 10.435], [2.366, 6.455, 7.236], [0.948, 1.643, 5.991], [5.756, 9.947, 11.832], [6.167, 1.166, 9.825], [7.331, 5.355, 7.106], [2.287, 9.517, 17.211], [8.602, 1.874, 5.517], [4.032, 3.688, 10.058], [1.222, 7.476, 7.781], [6.362, 3.542, 5.457], [3.753, 7.246, 6.882], [2.174, 0.802, 6.671], [7.966, 6.951, 16.912], [5.979, 4.816, 6.387], [10.334, 9.829, 8.266], [5.356, 10.391, 7.556], [4.13, 4.898, 8.984], [1.809, 9.721, 6.643], [10.652, 7.704, 12.706], [4.924, 3.649, 11.447], [3.577, 0.885, 5.851], [9.403, 0.73, 10.322], [1.49, 6.35, 16.43], [0.907, 9.049, 13.255], [8.545, 7.534, 8.237], [7.819, 5.579, 22.718], [5.782, 3.536, 16.752], [2.568, 6.698, 23.014], [4.273, 1.568, 18.389], [7.535, 7.238, 18.45], [9.57, 1.446, 23.016], [3.979, 9.84, 19.559], [7.817, 8.105, 22.526], [2.487, 1.428, 16.48], [4.318, 4.114, 24.114], [4.309, 2.858, 22.531], [6.068, 8.071, 24.477], [2.567, 1.449, 23.016], [7.021, 4.192, 19.51], [6.07, 6.697, 23.009], [4.317, 9.363, 24.112], [2.57, 5.264, 24.544], [9.651, 1.951, 20.791], [6.094, 6.845, 20.924], [0.815, 8.104, 22.528], [0.569, 8.222, 20.472], [0.639, 8.371, 16.859], [3.94, 2.946, 16.97], [6.071, 5.262, 24.538], [0.816, 2.855, 22.533], [6.428, 10.371, 17.315], [5.804, 0.43, 19.232], [6.069, 1.447, 23.014], [9.569, 2.819, 24.486], [2.565, 8.071, 24.484], [6.068, 10.511, 24.541], [2.569, 10.513, 24.542], [4.317, 0.332, 22.722], [7.817, 2.855, 22.53], [1.074, 7.456, 18.708], [7.499, 3.885, 15.424], [7.695, 2.686, 20.429], [1.105, 2.855, 20.452], [7.81, 7.847, 20.377], [7.479, 1.857, 15.613], [4.803, 1.179, 15.304], [0.818, 9.36, 24.113], [7.819, 9.359, 24.111], [9.569, 10.51, 24.542], [2.536, 7.227, 20.814], [9.223, 9.327, 20.232], [6.092, 1.59, 20.855], [9.736, 0.396, 19.06], [0.395, 4.937, 18.573], [7.819, 0.33, 22.724], [2.469, 5.908, 19.106], [4.519, 8.097, 20.425], [9.567, 8.068, 24.48], [2.484, 0.463, 18.694], [3.67, 4.503, 18.117], [7.82, 4.113, 24.111], [0.734, 3.76, 14.143], [9.567, 5.262, 24.54], [2.461, 1.562, 20.779], [0.819, 4.111, 24.117], [2.117, 4.527, 20.404], [6.067, 2.822, 24.482], [0.8, 1.776, 18.702], [0.819, 0.328, 22.723], [0.82, 5.577, 22.724], [2.567, 2.822, 24.488], [9.57, 6.696, 23.011], [4.31, 8.107, 22.528], [9.558, 6.875, 20.89], [4.317, 5.581, 22.723], [4.875, 6.36, 15.844], [1.077, 9.993, 19.773], [4.292, 6.84, 18.917], [0.368, 4.979, 16.831], [2.093, 1.251, 13.954], [2.521, 9.103, 12.956], [6.314, 9.246, 20.158], [1.556, 3.626, 16.601], [4.33, 5.161, 14.344], [0.914, 9.07, 14.9], [9.873, 9.714, 17.499], [7.141, 10.0, 14.318], [6.088, 4.705, 14.213], [7.842, 1.226, 19.011], [3.184, 6.453, 13.883], [7.107, 8.651, 12.606], [6.397, 0.444, 15.625], [2.112, 6.628, 11.303], [5.793, 5.292, 18.232], [3.009, 10.147, 15.228], [5.588, 7.591, 13.635], [3.488, 3.787, 15.047], [7.337, 5.482, 16.672], [4.162, 4.638, 12.493], [3.718, 7.561, 12.161], [6.826, 7.077, 11.324], [1.243, 2.24, 15.137], [10.311, 1.42, 15.445]]}, "run_times": ["melt and quench of 2 cells with the learned potential PET-MAD, 64 runs (170 atoms): 2,215 to 4,688 s each on 4 vCPUs (AMD EPYC, Intel Xeon).", "r²SCAN relaxation in VASP, 128 runs (170 atoms): 1,305 to 7,396 s each on 16 vCPUs (AMD EPYC, Intel Xeon).", "HSE06 single point in VASP, 4 runs (170 atoms): 1,923 to 3,424 s each on 16 vCPUs (AMD EPYC, Intel Xeon)."]}